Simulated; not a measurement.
{"formula": "TiSbS3", "space_group": "Pnma", "property": "magnetic ground state among collinear orders", "method": {"name": "r²SCAN+rVV10", "program": "dft", "known_error": "On metals with no moment on V to Ni or in an f shell in our tests, it told rightly whether a magnet has a net moment or is an antiferromagnet in 4 of 7, gave moments to 7 of 18 that have no magnetic order, and made weak magnets' moments several times too large. Its competing phases and elements may have used any of our builds. Put on one zero, their energies agreed within 0.13 meV per atom in nine of ten, but about one magnetic run in fifty ended in another state."}, "notes": ["The moments are spins alone, and a site's is that within a sphere whose radius is about 0.4 of its atom's shortest bond.", "The values with spin–orbit coupling rest on a further run, with no atom moved and the spins started along c. All the others leave it out.", "The polarisation is averaged over about 0.1 eV.", "Without a U, r²SCAN+rVV10 can turn an insulating sulfide or selenide with moments into a metal, as r²SCAN did GaV₄S₈ in our tests, though most such metals had no gap in HSE06 either.", "r²SCAN+rVV10 can give a metal moments that are too large, or that the real one lacks, and can choose the wrong order."], "caution": "Some of these results are doubtful; see the notes after them.", "structure": {"cell": {"a": 8.717, "b": 3.618, "c": 13.454}, "sites": [["Ti", "4c", 0.1349, 0.25, 0.0412], ["Sb", "4c", 0.0299, 0.25, 0.6545], ["S", "4c", 0.0112, 0.25, 0.8835], ["S", "4c", 0.1727, 0.25, 0.4905], ["S", "4c", 0.286, 0.25, 0.2049]], "relaxed_in": "r²SCAN+rVV10", "starting_structure": "a calculated one from the Alexandria database"}, "values": {"magnetic_order": "ferromagnetic", "kind_of_order_is_decided_in_this_method": false, "net_moment_μB_per_formula_unit": 1.0, "magnetisation_T": 0.11, "site_moments_μB": {"Ti": 0.7}, "spin_polarisation_at_fermi_level_percent": 99, "whole_band_gap_of_the_insulating_spin_eV": 1.46, "with_spin_orbit": {"sizes_of_spin_moments_μB": {"Ti": 0.7}, "net_spin_moment_μB_per_formula_unit": 1.0}, "without_it_on_the_same_k_points": {"sizes_of_spin_moments_μB": {"Ti": 0.7}, "net_spin_moment_μB_per_formula_unit": 1.0}, "list_of_orders": [{"order": "parallel spins", "energy_meV_per_magnetic_atom": 0}, {"order": "spins opposed in none of the Ti–Ti pairs at 3.17 Å, all at 6.71 Å and half at 7.11 Å", "energy_meV_per_magnetic_atom": 1.2}, {"order": "spins opposed in none of the Ti–Ti pairs at 3.17 Å, none at 6.71 Å and all at 7.11 Å", "energy_meV_per_magnetic_atom": 5.2}, {"order": "spins opposed in half of the Ti–Ti pairs at 3.17 Å, half at 6.71 Å and all at 7.11 Å (0.5 μB on Ti)", "energy_meV_per_magnetic_atom": 59}]}, "ground_state": {"method": "r²SCAN+rVV10", "program": "dft", "energy_above_hull_meV_per_atom": 33}, "notes_on_the_results": {"notes": ["By their coarse meshes of k-points, the list's energies can be several meV off.", "The magnetic order is undecided, since the lowest states are too close to rank with confidence. One of them has opposed spins and no net moment, and the values are for another.", "This is the lowest state found from 12 collinear starts. The list's distances and energies, per Ti, are from rougher runs with fewer k-points, on the structure relaxed from parallel spins. With the two compared states relaxed and with the full k-points, the best other state lies 1.3 meV per Ti higher. The list leaves out further states, from +60 up.", "It is a half-metal, with its gap in the minority spin."]}}